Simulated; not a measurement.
{"formula": "Yb3InC", "space_group": "Pm-3m", "property": "relaxed structure and formation energy", "method": {"name": "r²SCAN", "program": "our DFT code", "known_error": "On alloys and other crystals with few anions or none in our tests, it missed measured formation enthalpies by 0.05 eV per atom and volumes by 1.5% on average."}, "notes": ["A learned potential took the relaxation's first steps, and DFT finished it. No distortion of lower symmetry was looked for, except any that an order of spins or orbitals brings, so the crystal may be unstable against one.", "The values with spin–orbit coupling rest on a further run, with no atom moved and the spins started along c. All the others leave it out. In our tests on six compounds, our DFT code and VASP differed by 0.01 eV per atom on average in the coupling's effect on the formation energy.", "The hull is built from a list of measured and predicted phases of these elements, in the same method. Most of those were relaxed by a learned potential and then loosely by DFT, which in a few left the potential's cell as it was.", "The states at the Fermi level are averaged over about 0.1 eV.", "Our list of phases has no other structure of this formula, so none was compared.", "r²SCAN binds trivalent Yb too weakly, by about 0.6 eV for each Yb atom beyond its usual error, and divalent YbCl₂ by 0.4, in our tests against measurement. It also puts Yb's filled 4f levels too high, which narrows the gap of a compound of divalent Yb or closes it.", "r²SCAN can give a metal moments that are too large, or that the real one lacks, and can choose the wrong order."], "caution": "Some of these results are doubtful; see the notes after them.", "values": {"formation_energy_eV_per_atom": -0.367, "energy_above_hull_meV_per_atom": 48, "cohesive_energy_eV_per_atom": 3.58, "band_gap_eV": 0.0, "states_at_fermi_level_per_eV_per_atom": 2.33, "unenhanced_sommerfeld_coefficient_mJ_per_K2_per_mol_of_atoms": 5.5, "density_g_per_cm3": 9.19, "volume_Å3_per_atom": 23.34, "magnetic_order": "ferromagnetic", "kind_of_order_is_decided_in_this_method": true, "net_moment_μB_per_formula_unit": 2.14, "formation_energy_with_spin_orbit_eV_per_atom": -0.433, "band_gap_with_spin_orbit_eV": 0.0, "states_at_fermi_level_with_spin_orbit_per_eV_per_atom": 3.2, "dimensions_of_bonding": 3, "is_polar": false, "nearest_neighbours_Å": {"Yb–C": 2.44, "Yb–In": 3.46}, "neighbours": {"Yb": "2 C at 2.44 Å (180° apart), 8 Yb at 3.46 Å and 4 In at 3.46 Å", "In": "12 Yb at 3.46 Å [cuboctahedron]", "C": "6 Yb at 2.44 Å [CYb₆ octahedron]"}, "lowest_mixture_of_other_formulas": [{"formula": "Yb6In2C", "space_group": "Fm-3m", "share_of_atoms": 0.45, "formation_energy_eV_per_atom": -0.406, "structure_is_by_analogy": true}, {"formula": "Yb2In", "space_group": "Pnma", "share_of_atoms": 0.3, "formation_energy_eV_per_atom": -0.486, "structure_is_from": "the Materials Project"}, {"formula": "Yb2C3", "space_group": "P2_1/c", "share_of_atoms": 0.25, "formation_energy_eV_per_atom": -0.347, "structure_is_by_analogy": true}], "energy_above_that_mixture_meV_per_atom": 48}, "structure": {"cell": {"a": 4.887}, "sites": [["Yb", "3c", 0, 0.5, 0.5], ["In", "1a", 0, 0, 0], ["C", "1b", 0.5, 0.5, 0.5]], "relaxed_in": "r²SCAN", "before_relaxation": {"source": "a calculated one from the Materials Project", "space_group": "Pm-3m", "cell": {"a": 5.063}, "sites": [["Yb", "3c", 0, 0.5, 0.5], ["In", "1a", 0, 0, 0], ["C", "1b", 0.5, 0.5, 0.5]]}}, "notes_on_the_results": {"notes": ["One compound that might be among its lowest competing phases, Yb₂₈In₁₁ (structure by analogy, space group Imm2, with 39 atoms in its primitive cell), went uncalculated, so the energy above the hull may be too low.", "The formation energy is relative to fcc Yb, tetragonal In and graphite.", "The relaxed crystal is itself among the listed phases, one from the Materials Project, and the Materials Project or the COD lists a sample in its space group.", "Spin–orbit coupling's change in the states at the Fermi level is so large that it may come from a sharp peak in the density of states, and is then unreliable."]}, "run_times": {"relaxation_and_ground_state": ["Our DFT code, r²SCAN single point, 10 runs: from 5 s (5 atoms, 7×7×7 k-mesh, light settings) to 2.7 min (10 atoms, 5×5×5 k-mesh, spin-polarised, light settings) on 4 vCPUs (AMD EPYC), summing to 7.4 min.", "Our DFT code, r²SCAN single point, 2 runs (spin-polarised): 2.0 min (20 atoms, 108 k-points, light settings) and 3.4 min (10 atoms, 7×7×7 k-mesh) on 16 vCPUs (AMD EPYC).", "Our DFT code, r²SCAN relaxation (5 atoms, 250 k-points, spin-polarised, 5 steps): 81 s on 4 vCPUs (AMD EPYC).", "Our DFT code, r²SCAN single point with band energies (5 atoms, 686 k-points, bands at 85 k-points, spin-polarised): 51 s on 4 vCPUs (AMD EPYC).", "Our DFT code, r²SCAN single point with density of states (5 atoms, 256 k-points, 2,048-point k-mesh for the density of states, spin-polarised): 27 s on 4 vCPUs (AMD EPYC).", "Our DFT code, r²SCAN+SOC single point with density of states (5 atoms, 256 k-points, 2,048-point k-mesh for the density of states): 99 s on 16 vCPUs (AMD EPYC).", "Together these used 2.6 vCPU-hours."]}}